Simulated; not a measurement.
{"formula": "Ba2TmSbO6", "space_group": "Fm-3m", "property": "band gap", "method": {"name": "HSE06, without phonons or spin–orbit coupling, but for the values that name the coupling", "program": "our DFT code", "known_error": "In our tests on crystals other than halides to which it gave 4 to 6 eV, HSE06 missed 14 measured band gaps by 0.4 eV on average, nearly always too narrow, and 28 edges of absorption by as much, either way."}, "notes": ["Real 4f levels can lie within the gap, and absorb light below it.", "The remaining notes are on the crystal's structure and ground state.", "Tm is calculated as trivalent, with its 4f electrons held in the core, so their moment and levels are left out. Its PAW file is pslibrary's, regenerated with an added f projector that was set by agreement with VASP.", "Tm's empty 4f level may really lie below the conduction band, and narrow the gap.", "The ground state's values with spin–orbit coupling are our DFT code's without it, plus the changes that VASP finds in r²SCAN, since our DFT code can't add it with our PAW files that hold 4f electrons in the core."], "structure": {"cell": {"a": 8.371}, "sites": [["Ba", "8c", 0.25, 0.25, 0.25], ["Tm", "4a", 0, 0, 0], ["Sb", "4b", 0.5, 0.5, 0.5], ["O", "24e", 0.2619, 0, 0]], "relaxed_in": "r²SCAN", "starting_structure": "a calculated one from the Open Quantum Materials Database"}, "values": {"band_gap_eV": 5.53, "gap_type": "direct", "valence_top_at": "Γ", "conduction_bottom_at": "Γ", "least_direct_gap_eV": 5.53, "band_gap_with_spin_orbit_eV": 5.52, "least_direct_gap_with_spin_orbit_eV": 5.52}, "ground_state": {"method": "r²SCAN", "program": "our DFT code", "energy_above_hull_meV_per_atom": 0, "band_gap_eV": 4.55, "band_gap_with_spin_orbit_eV": 4.54, "magnetic_order_without_4f_moments": "none"}, "notes_on_the_results": {"notes": ["The gap with spin–orbit coupling is HSE06's, less the 0.01 eV that the coupling takes from the gap in VASP's r²SCAN on this structure. That is only an estimate. The least direct gap with it is estimated in the same way. The coupling can't be added in our DFT code, since our PAW files with 4f electrons in the core are only scalar-relativistic."]}, "run_times": {"this_property": ["Our DFT code, HSE06 single point with band energies (10 atoms, 4×4×4 k-mesh, bands at 1 k-point): 18 s on 16 vCPUs (Intel Xeon)."]}}